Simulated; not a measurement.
{"formula": "Y8Ge3Se3S", "space_group": "R-3m", "property": "orbital make-up of the electronic states", "method": {"name": "r²SCAN+rVV10, with Löwdin's projections of the states", "program": "our DFT code", "known_error": "In our tests on 61 crystals, our DFT code and VASP agreed within 0.05 eV on a centre and 1 point on a share nine times in ten, but another choice of orbitals often changes a share by 10 to 60% of itself, and typically moves a centre by 0.1 eV, or by 0.3 for an early metal's d and 0.7 for a metal's p."}, "notes": ["Our DFT code projects the states on free atoms' orbitals, made orthogonal by Löwdin's method, and our own script averages over energy, so counts and shares are approximate.", "A shell's centre is the mean energy of the middle 80% of its filled states, over all its element's atoms, and its marks are the means around their 10% and 90% points. Its count includes its share of the bonds, so a formally empty shell has one too.", "Energies are from the Fermi level, and states are counted down to −17 eV. A shell may have gaps between its marks, so its centre is a mean and needn't be a level. Weight in a distant band can pull a mark far out, and the centre too.", "Densities of states are of both spins, and are converged to about 5%, except beside narrow peaks and in dips. Those at the Fermi level are averaged over about 0.1 eV, so beside a steep edge they take in its tail.", "The rest of the states lies in shells that aren't named, such as most elements' outer s, or in no orbital, as between the atoms. Most metals' empty p shells aren't projected on, so their neighbours' counts and shares take in part of that weight.", "The d shell of Y is wide enough to take in part of the neighbours' states, so its weight in the filled states and at the Fermi level can be too high.", "These states are calculated without spin–orbit coupling, which would split Se 4p."], "structure": {"cell": {"a": 8.154, "c": 19.827}, "sites": [["Y", "6c", 0, 0, 0.2461], ["Y", "18h", 0.1654, 0.8346, 0.087], ["Ge", "9d", 0.5, 0, 0.5], ["Se", "9e", 0.5, 0, 0], ["S", "3b", 0, 0, 0.5]], "relaxed_in": "r²SCAN+rVV10", "starting_structure": "a calculated one from the Alexandria database"}, "values": {"filled_shells": {"Y 4d": {"electrons_per_atom": 2.0, "centre_eV": -2.76, "lower_mark_eV": null, "upper_mark_eV": -0.4}, "Ge 4s": {"electrons_per_atom": 1.3, "centre_eV": -8.28, "lower_mark_eV": -8.7, "upper_mark_eV": -7.1}, "Ge 4p": {"electrons_per_atom": 3.3, "centre_eV": -1.83, "lower_mark_eV": -3.1, "upper_mark_eV": -1.0}, "Se 4p": {"electrons_per_atom": 4.6, "centre_eV": -4.57, "lower_mark_eV": -5.4, "upper_mark_eV": -3.4}, "S 3p": {"electrons_per_atom": 4.7, "centre_eV": -4.94, "lower_mark_eV": -5.6, "upper_mark_eV": -4.0}}, "states_at_the_fermi_level_per_eV_per_atom": 0.33, "mean_states_per_eV_per_atom_in_ranges_from_the_fermi_level": {"−1.5 to 0 eV": 0.4, "−0.3 to 0 eV": 0.34, "0 to 0.3 eV": 0.29, "0 to 1.5 eV": 0.43}, "shares_at_the_fermi_level_percent": {"Y 4d": 85, "Ge 4p": 6, "Se 4p": 3, "the rest": 6}, "states_at_the_fermi_level_per_eV_per_atom_of_its_element": {"Y 4d": 0.53, "Ge 4s": 0.001, "Ge 4p": 0.11, "Se 4p": 0.046, "S 3p": 0.017}}, "ground_state": {"method": "r²SCAN+rVV10", "program": "our DFT code", "energy_above_hull_meV_per_atom": 68, "magnetic_order": "none"}, "notes_on_the_results": {"notes": ["Part of Y 4d lies far down, among the s bands, which pull its lower mark down to −8.3 eV, so that isn't given as a value.", "Within 1.5 eV of the Fermi level the density of states, per eV and atom and averaged over about 0.1 eV, is highest (0.80) at the lower end of that range. Within 1.5 eV of the Fermi level it is lowest (0.17) at −0.40 eV."]}, "run_times": {"this_property": ["Our DFT code, r²SCAN+rVV10 single point with density of states (15 atoms, 6×6×6 k-mesh, 10×10×10 k-mesh for the density of states): 99 s on 16 vCPUs (Intel Xeon)."]}}